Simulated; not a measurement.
{"formula": "Mo5As4", "space_group": "I4/m", "property": "Bader charges", "method": {"name": "r²SCAN, with Bader's analysis of the density", "program": "our DFT code", "known_error": "In our tests on over 100 crystals, our DFT code's and VASP's mean charges of an element differed by 0.01 e in the median, and by about 0.3 e at most, in perchlorates, where our DFT code's match a calculation with all the electrons."}, "notes": ["Sites are numbered by element in the order of the structure's list, and are given only where an element's atoms differ by 0.05 e or more.", "A Bader charge is not an oxidation state: in a salt it's usually smaller, and in an alloy it also counts how the atoms share the space.", "Our own script averages the atoms' charges, and gives any maximum of the density on a bond between two like atoms of a non-metal or metalloid to those atoms.", "Electrons between the atoms, as in an electride, count as an atom's unless the density has a maximum there."], "caution": "The crystal's structure or ground state is in some doubt; see the notes after the results.", "values": {"mean_charges_e": {"Mo": 0.52, "As": -0.65}, "charges_of_unlike_sites_e": {"Mo1": 0.35, "Mo2": 0.57}, "mean_basin_volumes_Å3": {"Mo": 14.7, "As": 19.7}}, "structure": {"cell": {"a": 9.62, "c": 3.296}, "sites": [["Mo", "2a", 0, 0, 0], ["Mo", "8h", 0.299, 0.38, 0], ["As", "8h", 0.0579, 0.2846, 0]], "relaxed_in": "r²SCAN", "starting_structure": "a calculated one from the Materials Project"}, "ground_state": {"method": "r²SCAN", "program": "our DFT code", "energy_above_hull_meV_per_atom": 0, "magnetic_order": "none"}, "notes_on_the_results": {"notes": ["The remaining notes are on the crystal's structure and ground state.", "Learned potentials relaxed some other structures of this formula and put them higher, and DFT didn't calculate them, so one may still be lower."]}, "run_times": {"this_property": ["Our DFT code, r²SCAN single point with Bader charges (9 atoms, 625 k-points): 35 s on 4 vCPUs (AMD EPYC)."]}}